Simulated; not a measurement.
{"formula": "ZnVO3", "space_group": "P-1", "property": "infrared spectrum", "method": {"name": "r²SCAN+U (U = 1 eV on V), from the harmonic vibrations at Γ and the Born charges, with those charges from Berry phases, and with the electronic permittivity in HSE06", "program": "dft", "known_error": "In our tests of r²SCAN on 200 measured infrared and Raman lines of 41 crystals, half of the frequencies were within 1.6% and nine in ten within 7%, soft ones worst, but no intensity was compared with a measurement; none of those tests was on a magnet."}, "notes": ["In our tests HSE06's electronic permittivity was 5% below the measured one in MnO, and 7 to 25% below PBEsol+U's in four oxides.", "By symmetry, the optical modes are 15Ag, seen in Raman spectra alone; and 12Au, seen in infrared spectra alone.", "Only a few kinds of bond are examined in naming a mode's motion, so it may also stretch others.", "The lines are at their harmonic, transverse frequencies. Stability away from Γ wasn't calculated. Intensities are areas, averaged over directions and for a mole of the formula as it's written. A relative one has the largest as 100, and is null where symmetry forbids the line. Only the main shares of the kinetic energy are given.", "The remaining notes are on the crystal's structure and ground state.", "r²SCAN+U can choose the wrong magnetic order, or give one to a crystal that really has none.", "A U can give moments to a compound with one d electron that really has none, as it does the metal SrVO₃, and VO₂, whose ions really pair.", "With a U, an order of the d orbitals can distort a crystal far more than it really does."], "caution": "Some of these results are doubtful; see the notes after them.", "values": {"infrared_active_lines": 12, "strongest_line_cm-1": 555, "its_intensity_km_per_mol": 728, "total_intensity_km_per_mol": 5140, "highest_polar_longitudinal_frequency_cm-1": 856, "lines": [{"frequency_cm-1": 106, "symmetry": "Ag", "relative_intensity": null, "raman_active": true, "kinetic_energy": "Zn 85%"}, {"frequency_cm-1": 140, "symmetry": "Ag", "relative_intensity": null, "raman_active": true, "kinetic_energy": "Zn 86%"}, {"frequency_cm-1": 140, "symmetry": "Au", "relative_intensity": 53, "raman_active": false, "kinetic_energy": "Zn 52%, O 40%"}, {"frequency_cm-1": 177, "symmetry": "Au", "relative_intensity": 9, "raman_active": false, "kinetic_energy": "Zn 56%, V 27%, O 17%"}, {"frequency_cm-1": 209, "symmetry": "Ag", "relative_intensity": null, "raman_active": true, "kinetic_energy": "Zn 39%, O 38%, V 23%"}, {"frequency_cm-1": 232, "symmetry": "Ag", "relative_intensity": null, "raman_active": true, "kinetic_energy": "V 59%, Zn 36%"}, {"frequency_cm-1": 248, "symmetry": "Ag", "relative_intensity": null, "raman_active": true, "kinetic_energy": "O 44%, Zn 35%, V 21%"}, {"frequency_cm-1": 259, "symmetry": "Au", "relative_intensity": 6, "raman_active": false, "kinetic_energy": "Zn 45%, V 35%, O 20%"}, {"frequency_cm-1": 287, "symmetry": "Au", "relative_intensity": 72, "raman_active": false, "kinetic_energy": "O 82%"}, {"frequency_cm-1": 306, "symmetry": "Ag", "relative_intensity": null, "raman_active": true, "kinetic_energy": "O 66%, V 30%"}, {"frequency_cm-1": 326, "symmetry": "Ag", "relative_intensity": null, "raman_active": true, "kinetic_energy": "O 66%, V 34%"}, {"frequency_cm-1": 364, "symmetry": "Au", "relative_intensity": 74, "raman_active": false, "kinetic_energy": "O 67%, V 23%"}, {"frequency_cm-1": 371, "symmetry": "Au", "relative_intensity": 95, "raman_active": false, "kinetic_energy": "O 71%, V 25%"}, {"frequency_cm-1": 381, "symmetry": "Ag", "relative_intensity": null, "raman_active": true, "kinetic_energy": "O 52%, V 45%"}, {"frequency_cm-1": 418, "symmetry": "Ag", "relative_intensity": null, "raman_active": true, "kinetic_energy": "O 64%, V 30%"}, {"frequency_cm-1": 424, "symmetry": "Au", "relative_intensity": 50, "raman_active": false, "kinetic_energy": "O 77%, V 22%", "motion": "stretches V–O"}, {"frequency_cm-1": 456, "symmetry": "Au", "relative_intensity": 29, "raman_active": false, "kinetic_energy": "O 84%", "motion": "stretches V–O"}, {"frequency_cm-1": 459, "symmetry": "Ag", "relative_intensity": null, "raman_active": true, "kinetic_energy": "O 95%", "motion": "stretches V–O"}, {"frequency_cm-1": 467, "symmetry": "Ag", "relative_intensity": null, "raman_active": true, "kinetic_energy": "O 78%, V 19%"}, {"frequency_cm-1": 472, "symmetry": "Au", "relative_intensity": 78, "raman_active": false, "kinetic_energy": "O 91%", "motion": "stretches V–O"}, {"frequency_cm-1": 490, "symmetry": "Ag", "relative_intensity": null, "raman_active": true, "kinetic_energy": "O 90%", "motion": "stretches V–O"}, {"frequency_cm-1": 555, "symmetry": "Au", "relative_intensity": 100, "raman_active": false, "kinetic_energy": "O 87%", "motion": "stretches V–O"}, {"frequency_cm-1": 604, "symmetry": "Au", "relative_intensity": 78, "raman_active": false, "kinetic_energy": "O 87%", "motion": "stretches V–O"}, {"frequency_cm-1": 617, "symmetry": "Ag", "relative_intensity": null, "raman_active": true, "kinetic_energy": "O 95%", "motion": "stretches V–O"}, {"frequency_cm-1": 655, "symmetry": "Ag", "relative_intensity": null, "raman_active": true, "kinetic_energy": "O 85%", "motion": "stretches V–O"}, {"frequency_cm-1": 715, "symmetry": "Au", "relative_intensity": 62, "raman_active": false, "kinetic_energy": "O 89%", "motion": "stretches V–O"}, {"frequency_cm-1": 736, "symmetry": "Ag", "relative_intensity": null, "raman_active": true, "kinetic_energy": "O 94%", "motion": "stretches V–O"}]}, "structure": {"cell": {"a": 4.925, "b": 5.081, "c": 5.422, "alpha": 96.04, "beta": 113.23, "gamma": 117.38}, "sites": [["Zn", "2i", 0.2326, 0.1368, 0.3906], ["V", "2i", 0.3058, 0.6642, 0.9563], ["O", "2i", 0.1335, 0.4384, 0.2168], ["O", "2i", 0.242, 0.2747, 0.754], ["O", "2i", 0.4864, 0.0783, 0.2212]], "relaxed_in": "r²SCAN+U (U = 1 eV on V)", "starting_structure": "a calculated one from the Open Quantum Materials Database"}, "ground_state": {"method": "r²SCAN+U", "program": "dft", "energy_above_hull_meV_per_atom": 16, "magnetic_order": "ferromagnetic", "kind_of_order_is_decided_in_this_method": false}, "notes_on_the_results": {"notes": ["The second strongest line, at 371 cm⁻¹, is 95% as strong as the strongest, so a small error could make them change places.", "The Born charges, as means over directions and each element's atoms, are 2.49 for Zn, 4.61 for V and −2.37 for O. A line's dipole needn't follow from the mean Born charges, since their principal values run from 2.91 to 5.98 for V and from −3.87 to −1.12 for O.", "The remaining notes are on the crystal's structure and ground state.", "The crystal's relaxation began in space group R-3 with 10 atoms in the primitive cell, and didn't keep that symmetry.", "Another structure of this formula, one built by analogy with a form of MgVO₃, in space group Cmcm, lies 11 meV per atom below the crystal.", "The magnetic order is undecided, since the lowest states are too close to rank with confidence."]}, "run_times": {"this_property": ["r²SCAN+U finite-difference Γ-point phonons with their ground state (10 atoms, 252 k-points, spin-polarised): 4.9 min on 16 vCPUs (AMD EPYC).", "r²SCAN+U single point with Berry-phase polarisation, 31 runs (10 atoms, 448 k-points, spin-polarised): 20 to 45 s each on 16 vCPUs (AMD EPYC), summing to 15 min.", "HSE06 single point (10 atoms, 80 k-points, spin-polarised): 2.0 min on 16 vCPUs (AMD EPYC).", "HSE06 DFPT permittivity and Born charges with their ground state (10 atoms, 80 k-points, further k-points of its own for the field's response, spin-polarised): 5.2 min on 16 vCPUs (AMD EPYC).", "Together these used 7.1 vCPU-hours."]}}